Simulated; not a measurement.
{"formula": "Cu2FeBr6", "space_group": "C2/c", "property": "band gap", "method": {"name": "HSE06, without phonons or spin–orbit coupling", "program": "dft", "known_error": "In our tests on 44 magnetic insulators of 3d metals, HSE06 missed the measured gap, mostly an edge of absorption, by 0.7 eV on average, and was usually too wide."}, "notes": ["The least direct gap is taken within one spin.", "HSE06's band edges were sought on its k-mesh, at points where the ground state's bands lie at or near their edges, and where its own levels pointed to a narrower gap. So a place that symmetry doesn't fix is usually taken from those bands, and is only rough.", "HSE06 can hold up moments and open a false gap in a compound that is really a metal, as many with one d electron or a mixed valence are.", "Coordinates of k are in the reciprocal axes of the conventional cell.", "The remaining notes are on the crystal's structure and ground state.", "r²SCAN binds monovalent Cu in halides too weakly against divalent Cu and the metal, by 0.3 to 0.5 eV for each Cu atom in our tests against measurement. So it makes the real CuCl, CuBr and CuI unstable, and halides with less Cu too stable.", "r²SCAN+U+rVV10 can choose the wrong magnetic order, or give one to a crystal that really has none."], "caution": "The crystal's structure or ground state is in some doubt; see the notes after the results.", "values": {"band_gap_eV": 0.41, "gap_type": "indirect, but nearly direct", "valence_top_at": "near k = (0.67, 0.04, −0.54)", "conduction_bottom_at": "zone-boundary point k = (0, 1, 0)", "least_direct_gap_eV": 0.44, "least_direct_gap_at": "near k = (0.52, 0, −0.54)", "sizes_of_the_largest_moments_within_atomic_spheres_μB": {"Fe": 3.92, "Cu": 0.47, "Br": 0.14}}, "structure": {"cell": {"a": 13.367, "b": 14.344, "c": 6.017, "beta": 119.69}, "sites": [["Cu", "8f", 0.1888, 0.0803, 0.3308], ["Fe", "4e", 0, 0.3134, 0.25], ["Br", "8f", 0.114, 0.4074, 0.6138], ["Br", "8f", 0.1219, 0.2317, 0.1338], ["Br", "8f", 0.1416, 0.0728, 0.6592]], "relaxed_in": "r²SCAN+U+rVV10 (U = 2.5 eV on Fe)", "starting_structure": "a calculated one from the Alexandria database"}, "ground_state": {"method": "r²SCAN+U+rVV10", "program": "dft", "energy_above_hull_meV_per_atom": 92, "band_gap_eV": 0.0, "magnetic_order": "ferrimagnetic", "kind_of_order_is_decided_in_this_method": false}, "notes_on_the_results": {"notes": ["Both edges belong to the minority spin.", "The remaining notes are on the crystal's structure and ground state.", "The crystal's relaxation moved far from the starting structure.", "The magnetic order is undecided, since the lowest states are too close to rank with confidence.", "The crystal comes out as a metal with its U, which suits insulators: a U favours moments, and an order of charges or orbitals that would open a gap can be missed."]}, "run_times": {"this_property": ["HSE06 single point with band energies, 4 runs (18 atoms, 36 k-points, spin-polarised): from 2.5 min (bands at 12 k-points) to 3.4 min (bands at 9 k-points) on 32 vCPUs (Intel Xeon), summing to 12 min.", "PBEsol+U single point, 2 runs (18 atoms, 9 k-points, spin-polarised): 19 to 22 s each on 4 vCPUs (Intel Xeon).", "PBEsol+U search for the lowest filling of the orbitals (18 atoms, 9 k-points, spin-polarised, light settings): 39 s on 4 vCPUs (Intel Xeon).", "Together these used 6.4 vCPU-hours."]}}